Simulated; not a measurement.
{"formula": "MgCN2", "space_group": "P6_3/mmc", "property": "electric field gradients and quadrupole couplings", "method": {"name": "r²SCAN", "program": "dft", "known_error": "In our tests on 74 crystals, 83 quadrupole couplings of various elements lay typically 10% from the measured ones, and within 25% four times in five, though small ones can be far off."}, "notes": ["The gradients are for atoms at rest. Vzz is the tensor's principal value of largest size. A coupling is the size of eQVzz/h, for the isotope's tabulated quadrupole moment Q (Stone, IAEA, INDC(NDS)-0833, 2021).", "The remaining notes are on the crystal's structure and ground state.", "The gap in r²SCAN is typically 20 to 30% too narrow, by our tests."], "structure": {"cell": {"a": 3.263, "c": 9.421}, "sites": [["Mg", "2a", 0, 0, 0], ["C", "2c", "1/3", "2/3", 0.25], ["N", "4f", "1/3", "2/3", 0.1202]], "relaxed_in": "r²SCAN", "starting_structure": "a calculated one from the Alexandria database"}, "values": {"sites": {"Mg": {"Vzz_1e21_V_per_m2": 0.59, "asymmetry": 0.0, "isotope": "25Mg", "quadrupole_coupling_size_MHz": 2.83, "highest_NQR_line_MHz": 0.848}, "C": {"Vzz_1e21_V_per_m2": -4.53, "asymmetry": 0.0}, "N": {"Vzz_1e21_V_per_m2": 1.98, "asymmetry": 0.0, "Vzz_axis": "along c (towards a neighbouring C)", "isotope": "14N", "quadrupole_coupling_size_MHz": 0.977, "highest_NQR_line_MHz": 0.733}}}, "ground_state": {"method": "r²SCAN", "program": "dft", "energy_above_hull_meV_per_atom": 0, "magnetic_order": "none"}, "notes_on_the_results": {"notes": ["By Löwdin's projections, N's p orbital along the axis of Vzz holds 1.40 electrons, and the two across it 1.50 each on average. These counts move charge from anions to cations, so they compare only between sites with like neighbours, and to about 0.03 electron. In our tests an imbalance of under 0.2 electron followed the gradient poorly."]}, "run_times": {"this_property": ["r²SCAN single point with electric field gradients (8 atoms, 576 k-points): 4 s on 4 vCPUs (AMD EPYC).", "r²SCAN single point (8 atoms, 576 k-points): 6 s on 4 vCPUs (AMD EPYC).", "Together these used 40 vCPU-seconds."]}}